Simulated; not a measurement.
{"formula": "Ti3VSe8", "space_group": "R-3m", "property": "band gap", "method": {"name": "HSE06, without phonons or spin–orbit coupling", "program": "dft", "known_error": "In our tests HSE06 left no gap in two magnets that are measured to have one of about 1 eV or more."}, "notes": ["The calculation keeps the crystal's symmetry, so it could miss a gap that needs orbitals or charges to order, or atoms to pair.", "The remaining notes are on the crystal's structure and ground state.", "Without a U, r²SCAN+rVV10 can turn an insulating sulfide or selenide with moments into a metal, as r²SCAN did GaV₄S₈ in our tests, though most such metals had no gap in HSE06 either.", "r²SCAN+rVV10 can give a metal moments that are too large, or that the real one lacks, and can choose the wrong order."], "caution": "The crystal's structure or ground state is in some doubt; see the notes after the results.", "structure": {"cell": {"a": 6.999, "c": 18.908}, "sites": [["Ti", "9d", 0.5, 0, 0.5], ["V", "3b", 0, 0, 0.5], ["Se", "6c", 0, 0, 0.2486], ["Se", "18h", 0.1654, 0.8346, 0.581]], "relaxed_in": "r²SCAN+rVV10", "starting_structure": "a calculated one from the Alexandria database"}, "values": {"band_gap_eV": 0.0}, "ground_state": {"method": "r²SCAN+rVV10", "program": "dft", "energy_above_hull_meV_per_atom": 22, "band_gap_eV": 0.0, "magnetic_order": "antiferromagnetic", "kind_of_order_is_decided_in_this_method": false}, "notes_on_the_results": {"notes": ["The remaining notes are on the crystal's structure and ground state.", "The magnetic order is undecided, since the lowest states are too close to rank with confidence."]}, "run_times": {"this_property": ["HSE06 single point with band energies, 2 runs (24 atoms, 32 k-points, bands at 7 k-points, spin-polarised): 2.2 to 2.9 min each on 32 vCPUs (AMD EPYC).", "PBEsol+U single point (24 atoms, 16 k-points, spin-polarised): 23 s on 4 vCPUs (AMD EPYC).", "PBEsol+U search for the lowest filling of the orbitals (24 atoms, 16 k-points, spin-polarised, light settings): 6.1 min on 16 vCPUs (AMD EPYC).", "PBEsol+U single point, 5 runs (24 atoms, 16 k-points, spin-polarised): 23 s to 2.3 min each on 4 vCPUs (AMD EPYC), summing to 5.7 min.", "Together these used 4.7 vCPU-hours."]}}